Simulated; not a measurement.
{"formula": "ZrS2IBr", "space_group": "P-1", "property": "effective masses", "method": {"name": "r²SCAN+rVV10 without spin–orbit coupling or phonons, as the bare bands' conductivity masses, averaged over each edge's carriers at 300 K", "program": "The DFT code and BoltzTraP2 26.3.1"}, "notes": ["A carrier's mass is the harmonic mean over directions.", "The distance to the next band is the least at one k-point, among the states within 0.1 eV of the edge.", "Spin–orbit coupling on its heavy atoms can change the masses markedly.", "Coordinates of k are in the reciprocal axes of the conventional cell.", "The remaining notes are on the crystal's structure and ground state.", "The gap in r²SCAN+rVV10 is typically 20 to 30% too narrow, by our tests."], "caution": "Some of these results are doubtful; see the notes after them.", "values": {"electron_mass_mₑ": 3.5, "electron_masses_by_direction_mₑ": {"at 14° from [1−1−1]": 2.1, "at 18° from [1−11]": 3.2, "at 9° from [11−1]": 13}, "electron_mass_within_layers_mₑ": 4.0, "electron_density_of_states_mass_mₑ": 5.2, "effective_density_of_conduction_states_at_300_K_per_cm3": 2.9e+20, "conduction_bottom_at": "near k = (0.2, 0.26, −0.05)", "distance_to_the_next_conduction_band_eV": 0.92, "hole_mass_mₑ": 2.2, "hole_masses_by_direction_mₑ": {"at 10° from [10−1]": 1.3, "at 17° from [011]": 2.0, "at 21° from [1−11]": 8.4}, "hole_mass_within_layers_mₑ": 2.8, "hole_density_of_states_mass_mₑ": 3.8, "effective_density_of_valence_states_at_300_K_per_cm3": 1.9e+20, "valence_top_at": "near k = (0.15, 0.4, 0.61)", "distance_to_the_next_valence_band_eV": 0.29}, "structure": {"cell": {"a": 6.954, "b": 7.011, "c": 7.331, "alpha": 71.03, "beta": 66.93, "gamma": 61.67}, "sites": [["Zr", "2i", 0.2235, 0.1302, 0.5004], ["S", "2i", 0.407, 0.9635, 0.7996], ["S", "2i", 0.4621, 0.237, 0.616], ["I", "2i", 0.1821, 0.5767, 0.2357], ["Br", "2i", 0.0131, 0.8376, 0.7349]], "relaxed_in": "r²SCAN+rVV10", "starting_structure": "a calculated one from the Open Quantum Materials Database"}, "ground_state": {"method": "r²SCAN+rVV10", "program": "dft", "energy_above_hull_meV_per_atom": 8, "magnetic_order": "none"}, "notes_on_the_results": {"on_the_method": {"known_error": "We have no test on bands as narrow as its electrons', whose masses depend strongly on the functional, and whose real carriers often hop as small polarons, while in our tests the holes' masses of nine semiconductors were 13% off HSE06's."}}, "run_times": {"this_property": ["r²SCAN+rVV10 single point with band energies, 5 runs (10 atoms, 48 k-points): from 11 s (bands at 106 k-points) to 14 s (bands at 268 k-points) on 16 vCPUs, summing to 61 s.", "r²SCAN+rVV10 single point with band energies (10 atoms, 48 k-points, bands at 2 k-points): 8 s on 4 vCPUs (AMD EPYC).", "BoltzTraP2, band interpolation and Boltzmann transport (10 atoms, 3 bands, 641 irreducible k-points): 9 s on 4 vCPUs (AMD EPYC).", "Together these used 17 vCPU-minutes."]}}